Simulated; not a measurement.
{"formula": "La4CoC", "space_group": "P2/m", "property": "a calculation that gave no result", "of": {"calculation": "the spins' linear response", "settings": {"transition": "Curie", "functional": "r2SCAN"}}, "method": {"name": "the spins' linear response, for the crystal as relaxed in r²SCAN+rVV10", "program": "dft"}, "notes": ["The remaining notes are on the crystal's structure and ground state.", "r²SCAN puts the magnetic metals Cr, Fe and Co too low in energy beside many of their compounds, so one that has been made can seem unstable, most of all where that element is among its competing phases."], "caution": "The crystal's structure or ground state is in some doubt; see the notes after the results.", "structure": {"cell": {"a": 6.809, "b": 3.87, "c": 6.692, "beta": 99.95}, "sites": [["La", "2m", 0.2103, 0, 0.352], ["La", "2n", 0.2318, 0.5, 0.8294], ["Co", "1a", 0, 0, 0], ["C", "1f", 0, 0.5, 0.5]], "relaxed_in": "r²SCAN+rVV10", "starting_structure": "a calculated one from the Alexandria database"}, "ground_state": {"method": "r²SCAN+rVV10", "program": "dft", "energy_above_hull_meV_per_atom": 89, "magnetic_order": "ferromagnetic", "kind_of_order_is_decided_in_this_method": false}, "notes_on_the_results": {"notes": ["The calculation in r²SCAN gave no ordering temperature. In this calculation the moments die, so there is nothing to couple.", "The remaining notes are on the crystal's structure and ground state.", "The crystal's strongest bonds, judged by their lengths, formed layers before its relaxation, and now form a three-dimensional network.", "The magnetic order is undecided, since a rougher run with opposed spins, which are slight within the atomic spheres, ended near or below parallel spins and wasn't followed up. DFT often gives a metal weak moments that the real one lacks, so this one's may not be real."]}, "run_times": {"this_calculation": ["r²SCAN single point (6 atoms, 80 k-points, spin-polarised, light settings): 18 s on 4 vCPUs (AMD EPYC)."]}}